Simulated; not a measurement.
{"formula": "YSc3Se6", "space_group": "P2_1/m", "property": "electric field gradients and quadrupole couplings", "method": {"name": "r²SCAN", "program": "dft", "known_error": "In our tests on 74 crystals, 83 quadrupole couplings of various elements lay typically 10% from the measured ones, and within 25% four times in five, though small ones can be far off."}, "notes": ["The gradients are for atoms at rest. Vzz is the tensor's principal value of largest size. A coupling is the size of eQVzz/h, for the isotope's tabulated quadrupole moment Q (Stone, IAEA, INDC(NDS)-0833, 2021). A site's number counts its element's sites in the structure's order."], "caution": "Some of these results are doubtful; see the notes after them.", "structure": {"cell": {"a": 11.561, "b": 3.909, "c": 11.381, "beta": 112.37}, "sites": [["Y", "2e", 0.0491, 0.25, 0.2056], ["Sc", "2e", 0.1662, 0.25, 0.5957], ["Sc", "2e", 0.437, 0.25, 0.338], ["Sc", "2e", 0.7058, 0.25, 0.9802], ["Se", "2e", 0.1064, 0.25, 0.9684], ["Se", "2e", 0.3923, 0.25, 0.5616], ["Se", "2e", 0.4534, 0.25, 0.113], ["Se", "2e", 0.7418, 0.25, 0.757], ["Se", "2e", 0.7911, 0.25, 0.2385], ["Se", "2e", 0.9264, 0.25, 0.5878]], "relaxed_in": "r²SCAN", "starting_structure": "a calculated one from the Alexandria database"}, "values": {"sites": {"Y": {"Vzz_1e21_V_per_m2": 1.64, "asymmetry": 0.85}, "Sc1": {"Vzz_1e21_V_per_m2": 1.2, "asymmetry": 0.03, "Vzz_axis": "at 81° to its shortest bond (to Se)", "isotope": "45Sc", "quadrupole_coupling_size_MHz": 6.4, "highest_NQR_line_MHz": 1.37}, "Sc2": {"Vzz_1e21_V_per_m2": -1.15, "asymmetry": 0.15, "Vzz_axis": "along c (towards a neighbouring Se)", "isotope": "45Sc", "quadrupole_coupling_size_MHz": 6.12, "highest_NQR_line_MHz": 1.31}, "Sc3": {"Vzz_1e21_V_per_m2": 2.01, "asymmetry": 0.05, "Vzz_axis": "at 78° to its shortest bond (to Se)", "isotope": "45Sc", "quadrupole_coupling_size_MHz": 10.7, "highest_NQR_line_MHz": 2.29}, "Se1": {"Vzz_1e21_V_per_m2": -6.07, "asymmetry": 0.11}, "Se2": {"Vzz_1e21_V_per_m2": 3.85, "asymmetry": 0.28}, "Se3": {"Vzz_1e21_V_per_m2": 1.74, "asymmetry": 0.74}, "Se4": {"Vzz_1e21_V_per_m2": -5.61, "asymmetry": 0.03}, "Se5": {"Vzz_1e21_V_per_m2": 3.41, "asymmetry": 0.94}, "Se6": {"Vzz_1e21_V_per_m2": -4.7, "asymmetry": 0.12}}}, "ground_state": {"method": "r²SCAN", "program": "dft", "energy_above_hull_meV_per_atom": 38, "magnetic_order": "none"}, "notes_on_the_results": {"notes": ["Where the asymmetry is near 1, Vzz's sign and axis say little.", "The remaining notes are on the crystal's structure and ground state.", "At its size, the gap in r²SCAN is typically 20 to 40% too narrow, by our tests, and can be under half the real one."]}, "run_times": {"this_property": ["r²SCAN single point with electric field gradients (20 atoms, 90 k-points): 15 s on 16 vCPUs (AMD EPYC)."]}}